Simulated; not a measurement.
{"formula": "C6H2Br2Cl3NO", "space_group": "P2_1/c", "property": "relaxed structure and formation energy", "method": {"name": "r²SCAN+rVV10", "program": "dft", "known_error": "On molecular and organic crystals with hydrogen in our tests, none with a Hubbard U, it put 14 formation energies 0.1 eV per atom below their measured enthalpies, and made volumes 5% too small, on average. Its competing phases and elements may have used any of our builds. Put on one zero, their energies agreed within 0.13 meV per atom in nine of ten, but about one magnetic run in fifty ended in another state."}, "notes": ["The hull is built from a list of measured and predicted phases of these elements, in the same method. Most of those were relaxed by a learned potential and then loosely by DFT, which in a few left the potential's cell as it was.", "The cohesive energy is relative to free atoms, and not to free molecules.", "An organic compound can lie far above the hull and still keep, since its bonds change only over high barriers.", "The groups are judged by their atoms' distances, and leave out bonds to metals.", "A label such as C1 counts that element's sites, in the structure's order.", "The formation energy is relative to graphite, H₂ molecules, O₂ molecules, N₂ molecules, solid Br₂ and Cl₂ molecules.", "In a crystal of molecules, the gap in r²SCAN+rVV10 was typically 35 to 45% narrower than by G₀W₀ in our tests."], "structure": {"cell": {"a": 9.908, "b": 16.267, "c": 6.47, "beta": 102.96}, "sites": [["C", "4e", 0.0969, 0.0749, 0.2388], ["C", "4e", 0.1012, 0.1422, 0.0682], ["C", "4e", 0.2036, 0.0138, 0.2795], ["C", "4e", 0.3139, 0.592, 0.9586], ["C", "4e", 0.3213, -0.0008, 0.1996], ["C", "4e", 0.3899, 0.5673, 0.8119], ["H", "4e", 0.1257, 0.5491, 0.0186], ["H", "4e", 0.3543, 0.0332, 0.077], ["O", "4e", 0.005, 0.0785, 0.3369], ["N", "4e", 0.2028, 0.5429, 0.9381], ["Br", "4e", 0.3519, 0.6758, 0.1567], ["Br", "4e", 0.4449, 0.1143, 0.7225], ["Cl", "4e", 0.0499, 0.7024, 0.4753], ["Cl", "4e", 0.1143, 0.0973, 0.8221], ["Cl", "4e", 0.2503, 0.204, 0.1686]], "relaxed_in": "r²SCAN+rVV10", "before_relaxation": {"source": "a measured one from the Crystallography Open Database", "space_group": "P2_1/c", "cell": {"a": 9.971, "b": 16.52, "c": 6.601, "beta": 102.18}, "sites": [["C", "4e", 0.1032, 0.0747, 0.2533], ["C", "4e", 0.1037, 0.1409, 0.0845], ["C", "4e", 0.2102, 0.0145, 0.2896], ["C", "4e", 0.318, 0.5926, 0.9539], ["C", "4e", 0.3261, 0.0004, 0.2083], ["C", "4e", 0.3927, 0.5669, 0.8118], ["H", "4e", 0.15, 0.5493, 0.004], ["H", "4e", 0.3544, 0.0307, 0.1024], ["O", "4e", 0.0133, 0.0771, 0.3528], ["N", "4e", 0.209, 0.5434, 0.9406], ["Br", "4e", 0.3528, 0.6786, 0.1408], ["Br", "4e", 0.4453, 0.1143, 0.7312], ["Cl", "4e", 0.0442, 0.7012, 0.4477], ["Cl", "4e", 0.1091, 0.095, 0.8427], ["Cl", "4e", 0.2518, 0.2022, 0.1662]]}}, "values": {"formation_energy_eV_per_atom": -0.12, "energy_above_hull_meV_per_atom": 228, "cohesive_energy_eV_per_atom": 4.48, "band_gap_eV": 2.57, "gap_is_direct": false, "least_direct_gap_eV": 2.59, "density_g_per_cm3": 2.42, "volume_Å3_per_atom": 16.94, "magnetic_order": "none", "covalent_groups_of_non_metals_per_formula_unit": {"C6H2Br2Cl3NO": 1}, "dimensions_of_bonding": 0, "is_polar": false, "nearest_neighbours_Å": {"H–N": 1.02, "C–H": 1.08, "C–O": 1.22, "C–N": 1.34, "C–C": 1.39, "C–Cl": 1.76, "C–Br": 1.85}, "neighbours": {"C1": "1 O at 1.22 Å and 2 C at 1.43 and 1.56 Å", "C2": "1 C at 1.56 Å and 3 Cl (1 at 1.76 and 2 at 1.78 Å)", "C3": "1 N at 1.38 Å and 2 C at 1.40 and 1.43 Å", "C4": "1 N at 1.34 Å, 1 C at 1.40 Å (N–C–C 108°) and 1 Br at 1.85 Å", "C5": "1 H at 1.08 Å and 2 C at 1.39 and 1.40 Å (C–C–C 107°)", "C6": "2 C at 1.39 and 1.40 Å (108° apart) and 1 Br at 1.86 Å", "H1": "1 N at 1.02 Å, facing 1 O at 1.82 Å (N–H···O 170°)", "H2": "1 C at 1.08 Å", "O": "1 C at 1.22 Å", "N": "1 H at 1.02 Å and 2 C at 1.34 and 1.38 Å (C–N–C 109°)", "Br1 and Br2": "1 C at 1.85 to 1.86 Å", "Cl1, Cl2 and Cl3": "1 C at 1.76 to 1.78 Å"}, "lowest_mixture_of_other_formulas": [{"formula": "C", "share_of_atoms": 0.311}, {"formula": "C2Cl6", "space_group": "Pnma", "share_of_atoms": 0.222, "formation_energy_eV_per_atom": -0.301, "structure_is_from": "the Materials Project"}, {"formula": "NH4Cl", "space_group": "P-43m", "share_of_atoms": 0.2, "formation_energy_eV_per_atom": -0.706, "structure_is_from": "the Materials Project"}, {"formula": "Br2", "share_of_atoms": 0.133}, {"formula": "CO2", "space_group": "Pa-3", "share_of_atoms": 0.1, "formation_energy_eV_per_atom": -1.384, "structure_is_from": "the Materials Project"}, {"formula": "N2", "space_group": "P4_2/mnm", "share_of_atoms": 0.033, "formation_energy_eV_per_atom": -0.047, "structure_is_from": "the Materials Project"}], "energy_above_that_mixture_meV_per_atom": 228}, "measured": ["The calculation began from the structure of COD 7109024 (doi:10.1039/c3cc39147g).", "Measured: volume 17.71 Å³/atom (150 K, diffraction)."], "notes_on_the_results": {"notes": ["DFT reaches this structure both by itself and after a learned potential has taken the relaxation's first steps. No distortion of lower symmetry was looked for, except any that an order of spins or orbitals brings, so the crystal may be unstable against one.", "The strongest bonds, judged by their lengths, form separate C₆H₂ONBr₂Cl₃ groups, and the shortest contact between those is H–O at 1.82 Å. Between atoms other than H it is O–N at 2.84 Å.", "No moments survive from a start with parallel spins.", "The band gap is indirect, from Γ to a point near k = (0.15, 0, 0.22). At their nearest, the two edges' k-points lie 0.26 Å⁻¹ apart. The least direct gap lies at a point near k = (0.08, 0, 0.13). Here k is in the reciprocal axes of the conventional cell."]}, "run_times": {"relaxation_and_ground_state": ["The learned potential PET-MAD, first guess at the structure, which DFT may not use (60 atoms): 24 s on 4 vCPUs (Intel Xeon).", "r²SCAN+rVV10 single point, 2 runs (60 atoms, 12 k-points, spin-polarised): 21 to 24 s each on 16 vCPUs (Intel Xeon).", "r²SCAN+rVV10 relaxation, 4 runs (60 atoms): from 22 s (6 k-points, 6 steps) to 67 s (12 k-points, 14 steps) on 16 vCPUs (Intel Xeon), summing to 2.7 min.", "r²SCAN+rVV10 single point with band energies, 3 runs (60 atoms, 12 k-points): from 15 s (bands at 35 k-points) to 26 s (bands at 10 k-points) on 16 vCPUs, summing to 62 s.", "Together these used 73 vCPU-minutes."]}}